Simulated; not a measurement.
{"formula": "Ba2BiAlSe5", "space_group": "Cmc2_1", "property": "Bader charges", "method": {"name": "r²SCAN+rVV10, with Bader's analysis of the density", "program": "our DFT code", "known_error": "In our tests on over 100 crystals, our DFT code's and VASP's mean charges of an element differed by 0.01 e in the median, and by about 0.3 e at most, in perchlorates, where our DFT code's match a calculation with all the electrons."}, "notes": ["Sites are numbered by element in the order of the structure's list, and are given only where an element's atoms differ by 0.05 e or more.", "A Bader charge is not an oxidation state: in a salt it's usually smaller, and in an alloy it also counts how the atoms share the space.", "Our own script averages the atoms' charges, and gives any maximum of the density on a bond between two like atoms of a non-metal or metalloid to those atoms.", "The values leave out spin–orbit coupling.", "The remaining notes are on the crystal's structure and ground state.", "Without spin–orbit coupling, the gap in r²SCAN+rVV10 of a compound of Pb, Bi or Po can be far wider than the real one, as it is in PbTe and Bi₂Te₃.", "With spin–orbit coupling a gap in r²SCAN+rVV10 is usually too narrow, so it needn't be nearer the real one than the gap without."], "values": {"mean_charges_e": {"Ba": 1.46, "Bi": 1.16, "Al": 2.18, "Se": -1.25}, "charges_of_unlike_sites_e": {"Se1": -1.41, "Se2": -1.03, "Se3": -1.26, "Se4": -1.12, "Se5": -1.44}, "mean_basin_volumes_Å3": {"Ba": 26.8, "Bi": 24.0, "Al": 6.7, "Se": 36.5}}, "structure": {"cell": {"a": 4.224, "b": 18.726, "c": 13.491}, "sites": [["Ba", "4a", 0, 0.1154, 0], ["Ba", "4a", 0, 0.1285, 0.3563], ["Bi", "4a", 0, 0.2039, 0.6538], ["Al", "4a", 0, 0.4461, 0.2657], ["Se", "4a", 0, 0.0299, 0.6722], ["Se", "4a", 0, 0.2911, 0.0091], ["Se", "4a", 0, 0.321, 0.3117], ["Se", "4a", 0, 0.3488, 0.6764], ["Se", "4a", 0, 0.4944, 0.9188]], "relaxed_in": "r²SCAN+rVV10", "starting_structure": "a calculated one from the Alexandria database"}, "ground_state": {"method": "r²SCAN+rVV10", "program": "our DFT code", "energy_above_hull_meV_per_atom": 0, "magnetic_order": "none"}, "run_times": {"this_property": ["Our DFT code, r²SCAN+rVV10 single point with Bader charges (18 atoms, 80 k-points): 29 s on 16 vCPUs (AMD EPYC)."]}}